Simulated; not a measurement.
{"formula": "YAuBi2", "space_group": "P4/nmm", "property": "Mössbauer parameters", "of": {"nucleus": "197Au"}, "method": {"name": "r²SCAN+rVV10", "program": "dft", "known_error": "Those of linear gold(I) were 11 to 38% too small, and those of square-planar gold(III) up to 1.9 mm/s off, most of all where the measured one is near zero."}, "notes": ["Spin–orbit coupling is left out, which can move the gradients at and beside Au and Bi. In our tests it moved some heavy elements' by next to nothing, and Bi's in Bi₂Se₃ by over half."], "values": {"sites": {"Au": {"isomer_shift_mm_per_s": null, "quadrupole_splitting_mm_per_s": -0.44, "Vzz_1e21_V_per_m2": -4.19, "asymmetry": 0, "Vzz_axis": "along c"}}}, "structure": {"origin_choice": 2, "cell": {"a": 4.589, "c": 9.743}, "sites": [["Y", "2c", 0.25, 0.25, 0.2323], ["Au", "2a", 0.75, 0.25, 0], ["Bi", "2b", 0.75, 0.25, 0.5], ["Bi", "2c", 0.25, 0.25, 0.8062]], "relaxed_in": "r²SCAN+rVV10", "starting_structure": "a calculated one from the Alexandria database"}, "ground_state": {"method": "r²SCAN+rVV10", "program": "dft", "energy_above_hull_meV_per_atom": 62, "magnetic_order": "none"}, "notes_on_the_results": {"notes": ["The parameters are for atoms at rest. Velocities are for the γ ray of 77.3 keV. The splitting has the sign of eQVzz, for the ground level's tabulated quadrupole moment Q of +547 mb (Stone, IAEA, INDC(NDS)-0833, 2021).", "At Au the isomer shift comes out as +2.01 mm/s.", "By Löwdin's projections in the DFT code, Au's d orbitals hold 9.70 electrons, and dxy + dx²−y² − (dxz + dyz)/2 − dz² is +0.03, with z along the axis of Vzz. These counts move charge from anions to cations, so they compare only between sites with like neighbours, and to about 0.03 electron. A positive imbalance makes Vzz more positive, but uneven p orbitals, which aren't counted, often outweigh it.", "The isomer shift is against a source in Pt, from the density at the nucleus by a straight line that is fitted to the measured shifts of 12 sites. It misses those by nearly a fifth of their range, so the shift isn't given as a value."]}, "run_times": {"this_property": ["r²SCAN+rVV10 single point with electric field gradients (8 atoms, 1,960 k-points): 49 s on 4 vCPUs (Intel Xeon).", "r²SCAN+rVV10 single point with electric field gradients on a coarser k-mesh as a check (8 atoms, 968 k-points): 38 s on 4 vCPUs (Intel Xeon).", "r²SCAN+rVV10 single point (8 atoms, 432 k-points): 42 s on 4 vCPUs (Intel Xeon).", "Together these used 8.6 vCPU-minutes."]}}